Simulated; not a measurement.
{"title": "First ligand exchange, on zinc-blende ZnS(110), with one H₂S for each top Zn, a third of them split into SH and H: AlMe₃ monomer binds at S–H and loses Me as CH₄", "sort": "first ligand exchange", "process": "Steps of this sort occur in a precursor's half-cycle of atomic layer deposition. These molecules and this surface are one of many combinations that were calculated for comparison, and need not be a working process.", "equation": "S–H* + AlMe₃ → S–AlMe₂* + CH₄", "notation": "A star marks what is bound to the surface. Me is methyl. AlMe₃ arrives as a monomer. Such compounds can form dimers or chains, and the energies leave out what it takes to part those.", "surface": "zinc-blende ZnS(110), with one H₂S for each top Zn, a third of them split into SH and H", "molecules": ["AlMe₃, trimethylaluminium (TMA)", "CH₄, methane"], "series": [{"series": "on several surfaces: AlMe₃ monomer binds at X–H and loses Me as CH₄", "what_changes": "the surface", "here": "zinc-blende ZnS(110), with one H₂S for each top Zn, a third of them split into SH and H"}, {"series": "on zinc-blende ZnS(110), with one H₂S for each top Zn, a third of them split into SH and H: MMe₃ binds at S–H and loses Me as CH₄", "what_changes": "the central atom M", "here": "Al (monomer)"}], "method": {"slab": "The slab was cut from the bulk crystal, with 5 atomic layers and a bare, relaxed back. The lowest 2 are held. The top's arrangement is the lowest in DFT of several that annealing with the learned potential PET-MAD-S proposed. The cell has r²SCAN+rVV10's own lattice constants. Its whole H₂S molecules would probably leave at the temperatures of deposition. For this record DFT relaxed all but the 24 held atoms of the slab's 78 (Zn₃₀H₁₂S₃₆), in a periodic cell of 11.39 by 10.74 Å at 90° (1.22 nm²) that is 27.5 Å high.", "dft": "Plane-wave PAW DFT in our DFT code, with a cutoff of 510 eV (around which the plane waves fade out), a 2×2 mesh of k-points shifted from Γ by 0.5 and 0.5 of a step, Gaussian smearing of 0.01 eV and a dipole correction. Each gas is one molecule in a box, at the same cutoff. Structures were converged on r²SCAN+rVV10's own forces, to 0.03 eV/Å unless a doubt says otherwise, by our optimiser, in which a learned potential only chooses the next point. Each energy is then a single point with a search for lower electronic states, magnetic ones included. The values in HSE06-D3(BJ), rev-vdW-DF2, RPBE and ωB97M-V are such single points on r²SCAN+rVV10's structures, and not those methods' own minima or saddles. RPBE has no dispersion term, so can put a state that dispersion binds, as it does a large adsorbed molecule, far too high.", "search": "Paths were searched with the potential PET-MAD (PET-MAD-S 1.6, learned from r²SCAN without spin), with D3(BJ) added. From 18 choices of reacting atoms it relaxed 224 poses with the bonds half made, tried to climb from 32 of them to saddles, and drove the bonds from 20 other starts, and found 13 paths, repeats included. The choices were of these sorts: at an SH₂ bonded to one Zn, with that group's own hydrogen; at an SH bonded to one Zn, with that group's own hydrogen; at an SH bonded to three Zn, with that group's own hydrogen; at an S atom bonded to three Zn, with the proton of a neighbour, an SH₂ bonded to one Zn; at an SH₂ bonded to one Zn, with that group's own hydrogen, from a start that also touches an S atom bonded to three Zn; at an SH bonded to one Zn, with that group's own hydrogen, from a start that also touches an SH₂ bonded to one Zn; at an SH₂ bonded to one Zn, with that group's own hydrogen, from a start that also touches an SH bonded to one Zn; at an SH bonded to one Zn, with that group's own hydrogen, from a start that also touches an S atom bonded to three Zn. A second learned potential made 174 further searches for saddles and relaxed 200 poses of the adsorbed gas. The path that is given began as the second potential's proposal. 6 of the lowest paths were then tried in DFT. The record gives one that runs downhill from the gas if there is one, and otherwise the lowest, preferring those without side reactions. Each saddle has a negative curvature in DFT, and was followed down on both sides. A lower path, or another reaction altogether, may exist. Any barrier between the gas and the path's start wasn't searched for in DFT.", "zero_point_terms": "They are harmonic, from the vibrations of 15 atoms at and around the reacting bonds, with all the others held. Each is for r²SCAN+rVV10's own states, and needn't suit a method whose value is between others. None is given for a value whose free molecule isn't wholly among those atoms.", "warnings": "The optimiser's points go through the program's interface for dynamics, which can warn of a trajectory's energy whenever the search jumps to an unrelated structure. A real change of electronic state at a given structure shows against its single point, and is then listed as a doubt."}, "known_errors": ["This sort of step missed our check against measurements. Against 4 measured apparent activation energies, of silanes with silica's OH and of water with Al–CH₃, with zero-point terms added, r²SCAN+rVV10 was off by 0.27 eV on average (31% of their mean size), and too low in 2. On the same structures the error was 0.26 eV (30%) in HSE06-D3(BJ), 0.28 eV (33%) in rev-vdW-DF2, 0.48 eV (56%) in RPBE. Of 5 differences over 0.3 eV between those cases, r²SCAN+rVV10 had the right sign in 3, and was off by 0.45 eV (55%) on average. One reference was measured in supercritical CO₂, and one is our slope through two measured rates. No barrier of a metal precursor, or on a nitride, was checked. As a rough test of energies, one molecule's ligand exchanges in r²SCAN+rVV10 released this share of a whole cycle's measured heat, which includes the film's condensation: 72% for Al₂O₃.", "In 97 random steps of this kind, searched with one potential, a second search with twice the tries found a path more than 0.1 eV lower, or one with no barrier, in 16, where barriers averaged 0.9 eV. Three slower ones hadn't ended, and neither search can find a mechanism that wasn't among its routes.", "On our structures, mostly of non-metals, VASP's single points repeated 133 of r²SCAN+rVV10's barriers to 0.008 eV on average (1% of their mean size), and 159 reaction energies to 0.012 eV (1%). A finer k-mesh moved such values by under 0.01 eV on average (under 1%), and by 0.17 eV at most.", "Energies are electronic ones, extrapolated to no smearing, with no zero-point, thermal or entropy terms and no spin–orbit coupling. They hold for this slab and coverage, and the slab's size wasn't varied for this case."], "reacting_bonds": {"site_and_mechanism": "at an SH₂ bonded to one Zn, with that group's own hydrogen, from a start that also touches an S atom bonded to three Zn (as the search began, since a pair that it drew together doesn't meet on the path)", "bonds_to_form": ["H74–C84", "Al79–S67"], "bonds_to_break": ["S67–H74", "Al79–C84"], "pairs_that_the_search_drew_together": ["Al79–S56"]}, "outcome": "One saddle was found on the path.", "values": [{"quantity": "barrier"}, {"quantity": "saddle's energy from the gas", "definition": "The energy of the saddle less that of the reactants apart. It's negative where the saddle lies below the gas's level.", "eV": {"r²SCAN+rVV10": -0.72, "HSE06-D3(BJ)": -0.76, "rev-vdW-DF2": -0.59, "RPBE": 0.22, "ωB97M-V": -0.59}, "agreement": "The slab's 4 methods with dispersion agree on the sign, and span 0.17 eV, or 24% of r²SCAN+rVV10's value. RPBE, without dispersion, has the opposite sign to r²SCAN+rVV10."}, {"quantity": "reverse barrier"}, {"quantity": "adsorption energy", "definition": "The energy of the adsorbed complex less that of the reactants apart. It's negative where the gas binds, before it reacts. Only places near the reacting sites were searched.", "eV": {"r²SCAN+rVV10": -0.96, "HSE06-D3(BJ)": -1.07, "rev-vdW-DF2": -0.86, "RPBE": -0.1, "ωB97M-V": -1.0}, "agreement": "The slab's 4 methods with dispersion agree on the sign, and span 0.21 eV, or 22% of r²SCAN+rVV10's value. RPBE, without dispersion, has the same sign as r²SCAN+rVV10."}, {"quantity": "reaction energy", "definition": "The energy of the products apart less that of the reactants apart. It's negative where the step releases energy. The surface after was relaxed from this path's end, and may not be in its lowest form.", "eV": {"r²SCAN+rVV10": -2.51, "HSE06-D3(BJ)": -2.6, "rev-vdW-DF2": -2.33, "RPBE": -1.91, "ωB97M-V": -2.57}, "agreement": "The slab's 4 methods with dispersion agree on the sign, and span 0.27 eV, or 11% of r²SCAN+rVV10's value. RPBE, without dispersion, has the same sign as r²SCAN+rVV10."}, {"quantity": "reaction energy before anything leaves", "definition": "The energy of the path's end less that of the reactants apart.", "eV": {"r²SCAN+rVV10": -2.68, "HSE06-D3(BJ)": -2.8, "rev-vdW-DF2": -2.5, "RPBE": -1.8, "ωB97M-V": -2.77}, "agreement": "The slab's 4 methods with dispersion agree on the sign, and span 0.30 eV, or 11% of r²SCAN+rVV10's value. RPBE, without dispersion, has the same sign as r²SCAN+rVV10."}, {"quantity": "desorption energy of what leaves", "definition": "The energy of the products apart less that of the path's end. It includes the surface's relaxation afterwards, and no barrier to it was searched for.", "eV": {"r²SCAN+rVV10": 0.17, "HSE06-D3(BJ)": 0.2, "rev-vdW-DF2": 0.16, "RPBE": -0.12, "ωB97M-V": 0.2}, "agreement": "The slab's 4 methods with dispersion agree on the sign, and span 0.04 eV, or 24% of r²SCAN+rVV10's value. RPBE, without dispersion, has the opposite sign to r²SCAN+rVV10.", "zero_point_term_to_add_eV": {"r²SCAN+rVV10": -0.04}}], "notes": ["The search met a form of the surface 0.06 eV below the one that it began from, and energies count from the lower. A state that doesn't share that form may be too high by about as much.", "Where two minima follow each other on the path, the saddle between them wasn't located. They can differ in conformation or in bonding.", "A separate search over sites and conformers found no product of this equation alone that lies more than 0.05 eV below this path's."], "states": {"about": "All of these are r²SCAN+rVV10's, unless a key names another method. An atom's number is its place in the cell, and a bonded neighbour is any atom within about 1.3 times the sum of the covalent radii, which at a saddle can be a mere contact. Energies count from the surface before the step, with any arriving gas far away. An imaginary wavenumber is from DFT's curvature along a direction that the optimiser's model gave, so its size is a lower limit. Stiff vibrations are the harmonic ones above 1300 cm⁻¹, of the atoms around the reacting bonds alone. A slab's gap and edges are those of the whole thin slab at its k-points, surface states and underside included, so they aren't the material's own. Those points omit Γ, so they can overstate even the slab's gap, and serve only to compare states. Where a molecule has no bound empty level, its LUMO is a state of its box. The dipole is the whole cell's, and is positive where its positive end is on top.", "in_order": [{"state": "the surface before the step", "is": "a minimum", "lengths_Å": {"S67–H74": 1.36}, "stiff_vibrations_per_cm": [2251, 2466], "bonded_neighbours_Å": {"S56": "Zn51 2.29, Zn49 2.29, Zn39 2.29", "S67": "H74 1.36, H68 1.38, Zn52 2.43", "H74": "S67 1.36"}, "bader_charges_e": {"S56": -0.97, "S67": -0.14, "H74": 0.08}, "gap_eV": {"r²SCAN+rVV10": 3.69, "HSE06-D3(BJ)": 4.39}, "band_edges_from_the_vacuum_eV": {"r²SCAN+rVV10": {"highest_filled": -5.94, "lowest_empty": -2.25}, "HSE06-D3(BJ)": {"highest_filled": -6.4, "lowest_empty": -2.01}}, "dipole_e_Å": 0.39}, {"state": "the arriving gas", "is": "a molecule of AlC₃H₉", "lengths_Å": {"Al79–C84": 1.95}, "stiff_vibrations_per_cm": [1443, 1446, 3004, 3067, 3096], "bonded_neighbours_Å": {"Al79": "C80 1.95, C84 1.95, C88 1.95", "C84": "H85 1.09, H86 1.09, H87 1.10, Al79 1.95"}, "bader_charges_e": {"Al79": 2.35, "C84": -0.75}, "homo_lumo_gap_eV": {"r²SCAN+rVV10": 5.74, "HSE06-D3(BJ)": 6.39}}, {"state": "the adsorbed complex", "is": "a minimum off the path, the lowest that was found with the gas whole, which may lie at another site", "energy_eV": -0.96, "lengths_Å": {"Al79–C84": 2.0, "Al79–S63": 2.47, "C84–H74": 2.29}, "stiff_vibrations_per_cm": [1444, 1456, 2265, 2542, 3001, 3058, 3078], "bonded_neighbours_Å": {"S63": "H64 1.35, Zn50 2.30, Al79 2.47", "H74": "S67 1.36", "Al79": "C80 1.97, C88 1.97, C84 2.00, S63 2.47", "C84": "H86 1.09, H85 1.10, H87 1.10, Al79 2.00"}, "bader_charges_e": {"S63": -0.67, "H74": 0.08, "Al79": 2.37, "C84": -0.7, "sum over the atoms from the gas": 0.0}, "gap_eV": {"r²SCAN+rVV10": 3.55, "HSE06-D3(BJ)": 4.35}, "dipole_e_Å": 0.07, "other_bonds_since_the_reactants": "S63–Al79 formed"}, {"state": "the path's start", "is": "a minimum", "energy_eV": -0.92, "lengths_Å": {"H74–C84": 2.47, "Al79–S67": 4.11, "S67–H74": 1.35, "Al79–C84": 2.0, "Al79–S56": 5.4}, "other_bonds_since_the_reactants": "S63–Al79 formed"}, {"state": "the saddle", "is": "a saddle", "energy_eV": -0.72, "lengths_Å": {"H74–C84": 1.59, "Al79–S67": 3.57, "S67–H74": 1.57, "Al79–C84": 2.08, "Al79–S56": 5.07}, "angles_deg": {"S67–H74–C84": 160, "Al79–C84–H74": 75, "H74–S67–Al79": 26, "C84–Al79–S67": 60}, "imaginary_wavenumber_per_cm": 785, "stiff_vibrations_per_cm": [1320, 1450, 1497, 2510, 2979, 3054, 3081], "bonded_neighbours_Å": {"S56": "Zn49 2.28, Zn51 2.29, Zn39 2.30", "S67": "H68 1.36, H74 1.57, Zn52 2.33", "H74": "S67 1.57", "Al79": "C88 1.96, C80 1.96, C84 2.08, S63 2.38", "C84": "H87 1.09, H85 1.10, H86 1.10, Al79 2.08"}, "bader_charges_e": {"S56": -0.97, "S67": -0.38, "H74": 0.26, "Al79": 2.38, "C84": -0.66}, "gap_eV": {"r²SCAN+rVV10": 3.69, "HSE06-D3(BJ)": 4.39}, "dipole_e_Å": 0.4, "other_bonds_since_the_reactants": "S63–Al79 formed"}, {"state": "intermediate 1", "is": "a minimum", "energy_eV": -1.51, "lengths_Å": {"H74–C84": 1.11, "Al79–S67": 4.02, "S67–H74": 2.72, "Al79–C84": 2.62, "Al79–S56": 5.26}, "bonded_neighbours_Å": {"S56": "Zn49 2.28, Zn51 2.29, Zn39 2.30", "S67": "H68 1.35, Zn52 2.25", "H74": "C84 1.11", "Al79": "C88 1.94, C80 1.94, S63 2.28", "C84": "H85 1.09, H87 1.09, H86 1.09, H74 1.11"}, "bader_charges_e": {"S56": -0.97, "S67": -0.53, "H74": -0.04, "Al79": 2.35, "C84": -0.1}, "gap_eV": {"r²SCAN+rVV10": 3.56, "HSE06-D3(BJ)": 4.26}, "dipole_e_Å": 0.8, "other_bonds_since_the_reactants": "S63–Al79 formed"}, {"state": "the path's end", "is": "a minimum", "energy_eV": -2.68, "lengths_Å": {"H74–C84": 1.09, "Al79–S67": 2.36, "S67–H74": 3.29, "Al79–C84": 4.41, "Al79–S56": 4.41}, "bonded_neighbours_Å": {"S56": "Zn49 2.28, Zn51 2.29, Zn39 2.30", "S67": "H68 1.35, Zn52 2.33, Al79 2.36", "H74": "C84 1.09", "Al79": "C88 1.96, C80 1.96, S67 2.36, S63 2.39", "C84": "H85 1.09, H87 1.09, H86 1.09, H74 1.09"}, "bader_charges_e": {"S56": -0.97, "S67": -0.71, "H74": 0.0, "Al79": 2.36, "C84": 0.0}, "gap_eV": {"r²SCAN+rVV10": 3.68, "HSE06-D3(BJ)": 4.38}, "dipole_e_Å": 0.42, "other_bonds_since_the_reactants": "S63–Al79 formed"}, {"state": "the surface after the step", "is": "a minimum", "lengths_Å": {"Al79–S67": 2.36, "Al79–S56": 4.41}, "stiff_vibrations_per_cm": [2545], "bonded_neighbours_Å": {"S56": "Zn49 2.28, Zn51 2.29, Zn39 2.30", "S67": "H68 1.35, Zn52 2.33, Al79 2.36", "Al79": "C88 1.96, C80 1.96, S67 2.36, S63 2.38"}, "bader_charges_e": {"S56": -0.97, "S67": -0.71, "Al79": 2.36}, "gap_eV": {"r²SCAN+rVV10": 3.68, "HSE06-D3(BJ)": 4.38}, "band_edges_from_the_vacuum_eV": {"r²SCAN+rVV10": {"highest_filled": -5.89, "lowest_empty": -2.21}, "HSE06-D3(BJ)": {"highest_filled": -6.36, "lowest_empty": -1.98}}, "dipole_e_Å": 0.42, "other_bonds_since_the_reactants": "S63–Al79 formed"}, {"state": "the leaving gas", "is": "a molecule of CH₄", "lengths_Å": {"H74–C84": 1.09}, "bonded_neighbours_Å": {"H74": "C84 1.09", "C84": "H86 1.09, H74 1.09, H85 1.09, H87 1.09"}, "bader_charges_e": {"H74": -0.01, "C84": 0.02}, "homo_lumo_gap_eV": {"r²SCAN+rVV10": 9.74, "HSE06-D3(BJ)": 10.18}}]}, "structures": {"about": "Positions in Å of the reacting groups and the atoms that hold them, with the vacuum along +z. The slab is periodic in its plane, so two bonded atoms may be printed a cell apart. The minima and saddles are r²SCAN+rVV10's.", "the saddle": "Zn39 5.70 8.10 11.88; Zn49 4.02 10.83 13.77; Zn51 7.64 10.54 13.68; Zn52 7.72 5.39 13.75; S56 5.72 9.31 13.83; S63 3.60 6.81 15.53; S67 7.60 6.64 15.72; H68 6.78 7.61 15.25; H74 6.54 5.75 16.48; Al79 4.59 6.08 17.56; C80 3.06 5.16 18.37; H81 2.24 5.86 18.59; H82 3.31 4.66 19.31; H83 2.66 4.39 17.70; C84 5.91 4.51 17.24; H85 5.16 3.81 16.87; H86 6.01 4.35 18.33; H87 6.87 4.15 16.84; C88 5.35 7.72 18.34; H89 4.55 8.35 18.72; H90 6.01 7.50 19.19; H91 5.94 8.32 17.64", "the path's end": "Zn39 5.70 8.10 11.88; Zn49 4.02 10.85 13.78; Zn51 7.65 10.56 13.67; Zn52 7.70 5.37 13.76; S56 5.72 9.33 13.82; S63 3.78 6.74 15.61; S67 7.59 6.64 15.71; H68 7.15 7.79 15.14; H74 9.27 4.04 16.82; Al79 5.66 6.30 17.02; C80 5.63 4.42 17.57; H81 4.62 3.99 17.54; H82 6.00 4.31 18.59; H83 6.26 3.79 16.93; C84 9.34 4.05 17.90; H85 8.73 3.25 18.32; H86 9.00 5.01 18.28; H87 10.38 3.90 18.19; C88 5.63 7.84 18.23; H89 4.72 7.86 18.84; H90 6.49 7.83 18.91; H91 5.68 8.78 17.67"}, "run_times": ["search for the step's paths with the learned potential PET-MAD and D3(BJ) (91 atoms): 3,487 s on 16 vCPUs (AMD EPYC).", "first guesses at the step's saddles with the learned potential PET-MAD and D3(BJ) (91 atoms): 348 s on 16 vCPUs (AMD EPYC).", "searches for saddles and their ends with a learned potential, and not DFT, 3 runs (91 atoms): 27 to 120 s each on one shared H100.", "turning groups about their bonds, with no energies: 2 s on 4 vCPUs (AMD EPYC).", "relaxations with a learned potential, and not DFT, 2 runs (86 to 91 atoms): 20 to 58 s each on one shared H100.", "checks of the proposed structures with the learned potential PET-MAD and D3(BJ), 2 runs (91 atoms): 27 to 102 s each on 8 vCPUs (AMD EPYC).", "r²SCAN+rVV10 relaxation in our DFT code, with the learned potential PET-MAD choosing the steps, 11 runs (78 to 91 atoms): 50 to 226 s each on 16 vCPUs (AMD EPYC, Intel Xeon).", "r²SCAN+rVV10 single point in our DFT code, with a search for lower electronic states, 15 runs (78 to 91 atoms): 94 to 315 s each on 16 vCPUs (AMD EPYC, AMD EPYC 9755, Intel Xeon, Intel Xeon Platinum 8488C).", "r²SCAN+rVV10 relaxation of a molecule in our DFT code, with the learned potential PET-MAD choosing the steps, 3 runs (5 to 13 atoms): 20 to 22 s each on 8 vCPUs (AMD EPYC).", "r²SCAN+rVV10 single point of a molecule in our DFT code, with a search for lower electronic states, 3 runs (5 to 13 atoms): 21 to 33 s each on 8 vCPUs (AMD EPYC, AMD EPYC 9755).", "r²SCAN+rVV10 search for saddles and their ends in our DFT code, with the learned potential PET-MAD choosing the steps (91 atoms): 1,337 s on 16 vCPUs (AMD EPYC).", "search for the lowest product with the learned potential PET-MAD and D3(BJ) (91 atoms): 285 s on 16 vCPUs (AMD EPYC).", "rev-vdW-DF2 single point of a molecule in our DFT code, with a search for lower electronic states, 2 runs (5 to 13 atoms): 14 to 16 s each on 8 vCPUs (AMD EPYC, AMD EPYC 9755).", "RPBE single point of a molecule in our DFT code, with a search for lower electronic states, 2 runs (5 to 13 atoms): 7 to 9 s each on 8 vCPUs (AMD EPYC, AMD EPYC 9755).", "HSE06-D3(BJ) single point of a molecule in our DFT code, with a search for lower electronic states, 2 runs (5 to 13 atoms): 15 to 20 s each on 8 vCPUs (AMD EPYC, AMD EPYC 9755).", "ωB97M-V single point of a molecule in our DFT code, with a search for lower electronic states, 2 runs (5 to 13 atoms): 45 to 58 s each on 8 vCPUs (AMD EPYC, AMD EPYC 9755).", "rev-vdW-DF2 single point in our DFT code, with a search for lower electronic states (78 atoms): 119 s on 16 vCPUs (AMD EPYC 9755).", "RPBE single point in our DFT code, with a search for lower electronic states (78 atoms): 43 s on 16 vCPUs (AMD EPYC).", "HSE06-D3(BJ) single point in our DFT code, with a search for lower electronic states (78 atoms): 24 s on one H100.", "ωB97M-V single point in our DFT code, with a search for lower electronic states (78 atoms): 63 s on one H100.", "rev-vdW-DF2 single points on 5 structures in our DFT code, with a search for lower electronic states (91 atoms): 338 s on 16 vCPUs (AMD EPYC).", "RPBE single points on 5 structures in our DFT code, with a search for lower electronic states (91 atoms): 1,083 s on 16 vCPUs (Intel Xeon).", "HSE06-D3(BJ) single points on 5 structures in our DFT code, with a search for lower electronic states (91 atoms): 3,907 s on 16 vCPUs (AMD EPYC 9755).", "ωB97M-V single points on 5 structures in our DFT code, with a search for lower electronic states (91 atoms): 290 s on one H100.", "r²SCAN+rVV10 force constants by finite differences in our DFT code, 6 runs (78 to 91 atoms): 484 to 1,877 s each on 16 vCPUs (AMD EPYC, AMD EPYC 9755).", "r²SCAN+rVV10 force constants by finite differences in our DFT code, 2 runs (5 to 13 atoms): 97 to 132 s each on 8 vCPUs (AMD EPYC, AMD EPYC 9755)."]}